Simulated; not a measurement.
{"formula": "LaPdGa5", "space_group": "P4/mmm", "property": "relaxed structure and formation energy", "method": {"name": "r²SCAN", "program": "dft", "known_error": "On alloys and other crystals with few anions or none in our tests, it missed measured formation enthalpies by 0.05 eV per atom and volumes by 1.5% on average. Its competing phases and elements may have used any of our builds. Put on one zero, their energies agreed within 0.13 meV per atom in nine of ten, but about one magnetic run in fifty ended in another state."}, "notes": ["A learned potential took the relaxation's first steps, and DFT finished it. No distortion of lower symmetry was looked for, except any that an order of spins or orbitals brings, so the crystal may be unstable against one.", "The hull is built from a list of measured and predicted phases of these elements, in the same method. Most of those were relaxed by a learned potential and then loosely by DFT, which in a few left the potential's cell as it was.", "In our tests the cohesive energies of 22 transition metals missed by 0.4 eV per atom on average, and a compound carries its elements' errors in proportion.", "The states at the Fermi level are averaged over about 0.1 eV.", "A label such as Ga1 counts that element's sites, in the structure's order.", "The formation energy is relative to double hcp La, fcc Pd (ferromagnetic in r²SCAN, unlike the real metal; the moments lower that metal by about 10 meV per Pd atom) and α-Ga.", "Our list of phases has no other structure of this formula, so none was compared."], "values": {"formation_energy_eV_per_atom": -0.518, "energy_above_hull_meV_per_atom": 119, "cohesive_energy_eV_per_atom": 3.69, "band_gap_eV": 0.0, "states_at_fermi_level_per_eV_per_atom": 0.41, "unenhanced_sommerfeld_coefficient_mJ_per_K2_per_mol_of_atoms": 0.97, "density_g_per_cm3": 7.1, "volume_Å3_per_atom": 19.85, "magnetic_order": "none", "dimensions_of_bonding": 3, "is_polar": false, "nearest_neighbours_Å": {"Pd–Ga": 2.6, "Ga–Ga": 2.7, "La–Ga": 3.11}, "neighbours": {"La": "12 Ga (8 at 3.11 and 4 at 3.14 Å) and 2 Pd at 3.52 Å", "Pd": "8 Ga at 2.60 Å and 2 La at 3.52 Å", "Ga1": "8 Ga at 3.11 Å and 4 La at 3.14 Å [cuboctahedron]", "Ga2": "2 Pd at 2.60 Å, 7 Ga (1 at 2.70, 2 at 3.11 and 4 at 3.14 Å) and 2 La at 3.11 Å"}, "lowest_mixture_of_other_formulas": [{"formula": "LaPdGa6", "space_group": "P4/mmm", "share_of_atoms": 0.762, "formation_energy_eV_per_atom": -0.581, "structure_is_from": "the Materials Project"}, {"formula": "LaPdGa3", "space_group": "Cmcm", "share_of_atoms": 0.238, "formation_energy_eV_per_atom": -0.816, "structure_is_by_analogy": true}], "energy_above_that_mixture_meV_per_atom": 119}, "structure": {"cell": {"a": 4.441, "c": 7.044}, "sites": [["La", "1a", 0, 0, 0], ["Pd", "1b", 0, 0, 0.5], ["Ga", "1c", 0.5, 0.5, 0], ["Ga", "4i", 0, 0.5, 0.3085]], "relaxed_in": "r²SCAN", "before_relaxation": {"source": "a calculated one from the Alexandria database", "space_group": "P4/mmm", "cell": {"a": 4.483, "c": 7.063}, "sites": [["La", "1a", 0, 0, 0], ["Pd", "1b", 0, 0, 0.5], ["Ga", "1c", 0.5, 0.5, 0], ["Ga", "4i", 0, 0.5, 0.3052]]}}, "notes_on_the_results": {"notes": ["No moments survive from a start with parallel spins."]}, "run_times": {"relaxation_and_ground_state": ["The learned potential PET-MAD, first guess at the structure, which DFT may not use (7 atoms): 12 s on 4 vCPUs (AMD EPYC).", "r²SCAN single point, 4 runs (7 atoms): from 8 s (256 k-points, light settings) to 13 s (256 k-points, spin-polarised, light settings) on 4 vCPUs (AMD EPYC), summing to 43 s.", "r²SCAN relaxation (7 atoms, 294 k-points, 5 steps): 15 s on 4 vCPUs (AMD EPYC).", "r²SCAN relaxation (7 atoms, 640 k-points, 4 steps): 6 s on 16 vCPUs (AMD EPYC).", "r²SCAN single point with band energies (7 atoms, 384 k-points, bands at 165 k-points): 15 s on 4 vCPUs (AMD EPYC).", "Together these used 7.3 vCPU-minutes."]}}